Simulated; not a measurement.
{"formula": "MgAg6In", "space_group": "P4/mmm", "property": "plasma frequency and Fermi velocity", "method": {"name": "r²SCAN", "program": "The DFT code and BoltzTraP2 26.3.1", "known_error": "In our tests on 28 metals, its plasma frequencies missed the measured ones by 13% in the median and were mostly too high, most of all in the magnets Fe and FeSn, at 1.7 and 2.6 times the measured."}, "notes": ["BoltzTraP2 interpolated the bands from 2304 irreducible k-points. The sums over the Fermi surface are at 300 K, without spin–orbit coupling. The plasma frequency is Drude's, unscreened. All electrons are taken to have one mean free path λ, which isn't calculated. Correlations that make electrons heavier are left out."], "values": {"plasma_frequency_eV": 7.48, "rms_fermi_velocity_1e5_m_per_s": 11.9, "resistivity_times_mean_free_path_1e-16_ohm_m2": 10.9, "lowest_plasma_frequency_eV": 7.34, "highest_plasma_frequency_eV": 7.77, "resistivity_times_mean_free_path_along_best_axis_1e-16_ohm_m2": 10.2, "resistivity_times_mean_free_path_along_worst_axis_1e-16_ohm_m2": 11.2}, "structure": {"cell": {"a": 5.853, "c": 4.18}, "sites": [["Mg", "1a", 0, 0, 0], ["Ag", "2f", 0, 0.5, 0], ["Ag", "4k", 0.2465, 0.2465, 0.5], ["In", "1c", 0.5, 0.5, 0]], "relaxed_in": "r²SCAN", "starting_structure": "a calculated one from the Alexandria database"}, "ground_state": {"method": "r²SCAN", "program": "dft", "energy_above_hull_meV_per_atom": 4, "magnetic_order": "none"}, "notes_on_the_results": {"notes": ["The plasma frequency is 7.34 eV in the ab plane and 7.77 along c, with a root mean square of 7.48. On their own k-mesh, these sums have 0.27 states per eV and atom at the Fermi level.", "The resistivity times λ is 11.2 × 10⁻¹⁶ Ω m² in the ab plane and 10.2 along c, with a harmonic mean of 10.9."]}, "run_times": {"this_property": ["r²SCAN single point with band energies, 2 runs (8 atoms, 300 k-points): 15 s (bands at 64 k-points) and 21 s (bands at 150 k-points) on 4 vCPUs (AMD EPYC).", "r²SCAN single point with band energies, 8 runs (8 atoms, 300 k-points): from 10 s (bands at 320 k-points) to 17 s (bands at 1,152 k-points) on 16 vCPUs (AMD EPYC), summing to 2.0 min.", "BoltzTraP2, band interpolation and Boltzmann transport, 5 runs (8 atoms, 4 bands): from 7 s (357 irreducible k-points) to 68 s (2,304 irreducible k-points) on 4 vCPUs (AMD EPYC), summing to 2.1 min.", "Together these used 42 vCPU-minutes."]}}